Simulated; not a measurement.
{"formula": "BaCaMg2Pd", "space_group": "P4/mmm", "property": "relaxed structure and formation energy", "method": {"name": "r²SCAN", "program": "dft", "known_error": "On alloys and other crystals with few anions or none in our tests, it missed measured formation enthalpies by 0.05 eV per atom and volumes by 1.5% on average. Its competing phases and elements may have used any of our builds. Put on one zero, their energies agreed within 0.13 meV per atom in nine of ten, but about one magnetic run in fifty ended in another state."}, "notes": ["A learned potential took the relaxation's first steps, and DFT finished it. No distortion of lower symmetry was looked for, except any that an order of spins or orbitals brings, so the crystal may be unstable against one.", "The hull is built from a list of measured and predicted phases of these elements, in the same method. Most of those were relaxed by a learned potential and then loosely by DFT, which in a few left the potential's cell as it was.", "In our tests the cohesive energies of 22 transition metals missed by 0.4 eV per atom on average, and a compound carries its elements' errors in proportion.", "The states at the Fermi level are averaged over about 0.1 eV.", "Our list of phases has no other structure of this formula, so none was compared.", "r²SCAN can give a metal moments that are too large, or that the real one lacks, and can choose the wrong order."], "values": {"formation_energy_eV_per_atom": -0.309, "energy_above_hull_meV_per_atom": 79, "cohesive_energy_eV_per_atom": 2.64, "band_gap_eV": 0.0, "states_at_fermi_level_per_eV_per_atom": 0.59, "unenhanced_sommerfeld_coefficient_mJ_per_K2_per_mol_of_atoms": 1.4, "density_g_per_cm3": 3.59, "volume_Å3_per_atom": 30.77, "magnetic_order": "ferromagnetic", "kind_of_order_is_decided_in_this_method": true, "net_moment_μB_per_formula_unit": 0.81, "dimensions_of_bonding": 3, "is_polar": false, "nearest_neighbours_Å": {"Mg–Pd": 2.67, "Ca–Pd": 2.71, "Ba–Ca": 3.77}, "neighbours": {"Ba": "4 Ca at 3.77 Å and 8 Mg at 3.80 Å [cuboctahedron]", "Ca": "2 Pd at 2.71 Å (180° apart) and 4 Ba at 3.77 Å", "Mg": "2 Pd at 2.67 Å (180° apart), 4 Mg at 3.77 Å, 4 Ba at 3.80 Å and 4 Ca at 3.80 Å", "Pd": "4 Mg at 2.67 Å and 2 Ca at 2.71 Å"}, "lowest_mixture_of_other_formulas": [{"formula": "CaMgPd", "space_group": "Pnma", "share_of_atoms": 0.6, "formation_energy_eV_per_atom": -0.6, "structure_is_from": "the Materials Project"}, {"formula": "BaMg2", "space_group": "P6_3/mmc", "share_of_atoms": 0.3, "formation_energy_eV_per_atom": -0.097, "structure_is_from": "the Materials Project"}, {"formula": "Ba", "share_of_atoms": 0.1}], "energy_above_that_mixture_meV_per_atom": 79}, "structure": {"cell": {"a": 5.331, "c": 5.414}, "sites": [["Ba", "1a", 0, 0, 0], ["Ca", "1c", 0.5, 0.5, 0], ["Mg", "2e", 0, 0.5, 0.5], ["Pd", "1d", 0.5, 0.5, 0.5]], "relaxed_in": "r²SCAN", "before_relaxation": {"source": "a calculated one from the Alexandria database", "space_group": "P4/mmm", "cell": {"a": 5.33, "c": 5.475}, "sites": [["Ba", "1a", 0, 0, 0], ["Ca", "1c", 0.5, 0.5, 0], ["Mg", "2e", 0, 0.5, 0.5], ["Pd", "1d", 0.5, 0.5, 0.5]]}}, "notes_on_the_results": {"notes": ["The formation energy is relative to bcc Ba, fcc Ca, hcp Mg and fcc Pd (ferromagnetic in r²SCAN, unlike the real metal; the moments lower that metal by about 10 meV per Pd atom)."]}, "run_times": {"relaxation_and_ground_state": ["The learned potential PET-MAD, first guess at the structure, which DFT may not use (5 atoms): 12 s on 4 vCPUs (AMD EPYC).", "r²SCAN single point, 13 runs: from 4 s (5 atoms, 200 k-points, light settings) to 67 s (10 atoms, 100 k-points, spin-polarised, light settings) on 4 vCPUs, summing to 4.8 min.", "r²SCAN relaxation (5 atoms, 250 k-points, 4 steps): 13 s on 4 vCPUs (Intel Xeon).", "r²SCAN relaxation (5 atoms, 588 k-points, spin-polarised, 4 steps): 20 s on 16 vCPUs (Intel Xeon).", "r²SCAN single point with band energies (5 atoms, 588 k-points, bands at 153 k-points, spin-polarised): 12 s on 16 vCPUs (Intel Xeon).", "Together these used 30 vCPU-minutes."]}}